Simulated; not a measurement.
{"formula": "Na2BaSiO4", "space_group": "I-42m", "property": "relaxed structure and formation energy", "method": {"name": "r²SCAN", "program": "dft", "known_error": "On oxides and halides in our tests, it missed measured formation enthalpies by 0.07 eV per atom and volumes by 1% on average. Its competing phases and elements may have used any of our builds. Put on one zero, their energies agreed within 0.13 meV per atom in nine of ten, but about one magnetic run in fifty ended in another state."}, "notes": ["A learned potential took the relaxation's first steps, and DFT finished it. No distortion of lower symmetry was looked for, except any that an order of spins or orbitals brings, so the crystal may be unstable against one.", "The hull is built from a list of measured and predicted phases of these elements, in the same method. Most of those were relaxed by a learned potential and then loosely by DFT, which in a few left the potential's cell as it was.", "The formation energy is relative to bcc Na, bcc Ba, diamond Si and O₂ molecules.", "Our list of phases has no other structure of this formula, so none was compared.", "The gap in r²SCAN is typically 20 to 30% too narrow, by our tests."], "values": {"formation_energy_eV_per_atom": -2.677, "energy_above_hull_meV_per_atom": 32, "cohesive_energy_eV_per_atom": 5.2, "band_gap_eV": 4.72, "gap_is_direct": false, "least_direct_gap_eV": 4.87, "density_g_per_cm3": 4.07, "volume_Å3_per_atom": 14.06, "magnetic_order": "none", "dimensions_of_bonding": 3, "is_polar": false, "nearest_neighbours_Å": {"Si–O": 1.65, "Na–O": 2.26, "Ba–O": 2.82}, "neighbours": {"Na": "4 O at 2.26 Å [NaO₄, with angles of 97 and 138°]", "Ba": "8 O (4 at 2.82 and 4 at 2.89 Å) [distorted BaO₈ triangular dodecahedron]", "Si": "4 O at 1.65 Å [SiO₄ tetrahedron]", "O": "1 Si at 1.65 Å, 2 Na at 2.26 Å and 2 Ba at 2.82 and 2.89 Å"}, "shortest_distances_of_other_pairs_Å": {"Na–Ba": 3.33, "Na–Si": 3.33, "Na–Na": 3.48, "Ba–Si": 3.48}, "lowest_mixture_of_other_formulas": [{"formula": "Na4SiO4", "space_group": "P-1", "share_of_atoms": 0.562, "formation_energy_eV_per_atom": -2.278, "structure_is_from": "the Materials Project"}, {"formula": "Ba2SiO4", "space_group": "Pnma", "share_of_atoms": 0.438, "formation_energy_eV_per_atom": -3.263, "structure_is_from": "the Materials Project"}], "energy_above_that_mixture_meV_per_atom": 32}, "structure": {"cell": {"a": 5.681, "c": 6.968}, "sites": [["Na", "4d", 0, 0.5, 0.25], ["Ba", "2a", 0, 0, 0], ["Si", "2b", 0, 0, 0.5], ["O", "8i", 0.169, 0.169, 0.366]], "relaxed_in": "r²SCAN", "before_relaxation": {"source": "a calculated one from the Alexandria database", "space_group": "I-42m", "cell": {"a": 5.751, "c": 7.08}, "sites": [["Na", "4d", 0, 0.5, 0.25], ["Ba", "2a", 0, 0, 0], ["Si", "2b", 0, 0, 0.5], ["O", "8i", 0.169, 0.169, 0.3669]]}}, "notes_on_the_results": {"notes": ["Through its 4 O, Na shares edges with 4 Ba, and corners with 4 Na (Na–O–Na 125°) and 4 Si. Through its 8 O, Ba shares edges with 8 Na and 2 Si, and corners with 8 Ba and 4 Si. Through its 4 O, Si shares edges with 2 Ba, and corners with 8 Na and 4 Ba.", "No moments survive from a start with parallel spins.", "The band gap is indirect, from the zone-boundary point k = (0, 0, 1) to Γ. The least direct gap lies at Γ. Here k is in the reciprocal axes of the conventional cell."]}, "run_times": {"relaxation_and_ground_state": ["The learned potential PET-MAD, first guess at the structure, which DFT may not use (8 atoms): 8 s on 4 vCPUs (AMD EPYC).", "r²SCAN single point, 2 runs (8 atoms): 12 s (7×7×7 k-mesh) and 13 s (5×5×5 k-mesh, spin-polarised) on 4 vCPUs (Intel Xeon).", "r²SCAN relaxation (8 atoms, 5×5×5 k-mesh, 5 steps): 10 s on 4 vCPUs (Intel Xeon).", "r²SCAN single point with band energies, 2 runs (8 atoms, 72 k-points): 8 s (bands at 6 k-points) and 14 s (bands at 60 k-points) on 4 vCPUs (Intel Xeon).", "Together these used 4.3 vCPU-minutes."]}}